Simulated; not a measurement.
{"formula": "CaSiN2", "space_group": "Pbca", "property": "relaxed structure and ground state", "method": {"name": "PBE0", "program": "dft", "in_general": "The crystal is relaxed with density functional theory in a plane-wave PAW code, using PBE0, a hybrid functional with a quarter of exact exchange, with spin. DFT starts from a learned potential's guess (PET-MAD or PET-OMat) where that lies near the starting structure, and from the starting structure too where the guess goes far. A few collinear magnetic orders are tried wherever a moment survives, and the relaxation keeps the starting symmetry unless such an order lowers it. All this is at 0 K, for perfectly ordered crystals, without zero-point energy, spin–orbit coupling, a Hubbard U or long-range dispersion forces. Here r²SCAN relaxes each crystal first and searches its magnetic orders. PBE0 then relaxes it again on a coarser k-mesh, and its energy is corrected to the usual mesh by the change that r²SCAN shows between the two. In HSE06, where we tested it, that leaves an error of about 2 meV per atom in an insulator, and up to 20 in a metal. Where both functionals give a crystal no moments and a gap of over 0.15 eV, and r²SCAN shows that the coarser mesh displaces its structure, that is corrected in the same way."}, "structure": {"cell": {"a": 5.125, "b": 10.198, "c": 14.757}, "sites": [["Ca", "8c", 0.1523, 0.2256, 0.1878], ["Ca", "8c", 0.2406, 0.5081, 0.5651], ["Si", "8c", 0.184, 0.2299, 0.4373], ["Si", "8c", 0.2257, 0.5166, 0.812], ["N", "8c", 0.0958, 0.523, 0.2157], ["N", "8c", 0.1484, 0.7244, 0.0359], ["N", "8c", 0.1973, 0.5728, 0.4093], ["N", "8c", 0.227, 0.1801, 0.8383]], "relaxed_in": "PBE0", "starting_structure": "a measured one from the Crystallography Open Database", "before_relaxation": {"space_group": "Pbca", "cell": {"a": 5.123, "b": 10.207, "c": 14.823}, "sites": [["Ca", "8c", 0.1538, 0.2259, 0.1876], ["Ca", "8c", 0.2414, 0.5097, 0.565], ["Si", "8c", 0.1828, 0.23, 0.4372], ["Si", "8c", 0.2265, 0.5166, 0.8121], ["N", "8c", 0.0949, 0.5226, 0.2155], ["N", "8c", 0.1495, 0.7239, 0.0354], ["N", "8c", 0.1972, 0.5732, 0.409], ["N", "8c", 0.2238, 0.1798, 0.8382]]}}, "values": {"volume_Å3_per_atom": 12.05, "density_g_per_cm3": 3.31, "formation_energy_eV_per_atom": -1.298, "band_gap_eV": 5.5, "least_direct_gap_eV": 5.5, "magnetic_order": "none"}, "measured": ["Measured at 150 K: a = 5.123 Å, b = 10.207 Å and c = 14.823 Å (Gál et al., Inorganic Chemistry, 2004; COD 4311197). The relaxed volume is 0.5% smaller. In the measured cell, the relaxed fractional coordinates put every atom within 0.02 Å of its measured place."], "notes_on_the_results": {"notes": ["Relaxed CaSiN₂: space group Pbca, 64 atoms in the primitive cell, 12.05 Å³ per atom, 3.31 g/cm³", "Neighbours: Ca1 has 8 N (4 at 2.41 to 2.47 and 4 at 2.77 to 3.12 Å), 1 Ca at 3.03 Å and 2 Si at 3.03 and 3.10 Å [2 more N at 3.68 to 3.70 Å]. Ca2 has 6 N (4 at 2.40 to 2.48 and 2 at 2.80 to 3.02 Å), 1 Si at 2.97 Å and 1 Ca at 3.03 Å [2 more N at 3.29 to 3.38 Å]. Si1 and Si2 have 4 N at 1.73 to 1.76 Å [SiN₄ tetrahedron, angles 104 to 120°]. N1 and N3 have 2 Si at 1.74 to 1.76 Å (126 to 129° apart) and 4 Ca (2 at 2.40 to 2.47 and 2 at 2.77 to 3.07 Å). N2 and N4 have 2 Si at 1.73 to 1.75 Å (131 to 136° apart) and 3 Ca (2 at 2.41 to 2.48 and 1 at 2.80 to 3.12 Å). The shortest Si–Si distance is 3.13 Å.", "Formation energy: −1.298 eV per atom, from fcc Ca (space group Fm-3m), Si (space group Fd-3m) and N₂ molecules.", "Magnetism: no moments.", "r²SCAN had relaxed the crystal to 12.06 Å³ per atom.", "Band gap (PBE0): 5.50 eV, direct, at Γ. On this structure r²SCAN's gap is 4.02 eV, and direct."]}, "run_times": {"this_calculation": ["The learned potential PET-MAD, first guess at the structure, which DFT may not use (64 atoms): 13 s on 4 vCPUs (Intel Xeon).", "r²SCAN single point, 2 runs (64 atoms): 24 s (6 k-points) and 80 s (16 k-points, spin-polarised) on 4 vCPUs (Intel Xeon).", "r²SCAN single point (64 atoms, 60 k-points): 3 s on one H100 GPU.", "r²SCAN single point (64 atoms, 60 k-points): 34 s on 16 vCPUs (AMD EPYC).", "r²SCAN relaxation (64 atoms, 16 k-points, 6 steps): 18 s on 16 vCPUs (AMD EPYC).", "PBE0 relaxation (64 atoms, 6 k-points, 4 steps): 1.8 min on 16 vCPUs (AMD EPYC).", "r²SCAN single point with band energies, 2 runs (64 atoms, 16 k-points): 12 s (bands at 5 k-points) and 33 s (bands at 36 k-points) on 16 vCPUs (AMD EPYC).", "PBE0 single point with band energies (64 atoms, 8 k-points, bands at 1 k-point): 39 s on 32 vCPUs (AMD EPYC).", "Together these used 84 vCPU-minutes and 3 s of an H100."]}}